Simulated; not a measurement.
{"formula": "Co2FeGe", "space_group": "Fm-3m", "property": "magnetic ground state among collinear orders", "method": {"name": "r²SCAN", "program": "dft", "known_error": "On metals of V to Ni other than oxides and halides in our tests, it told rightly whether a magnet has a net moment or is an antiferromagnet in 82 of 96, made strong magnets' net moments 14% too large on average, and gave moments to 13 of 22 that have no magnetic order."}, "notes": ["The moments are spins alone, and a site's is that within a sphere whose radius is about 0.4 of its atom's shortest bond.", "The polarisation is averaged over about 0.1 eV.", "r²SCAN can give a metal moments that are too large, or that the real one lacks, and can choose the wrong order."], "caution": "Some of these results are doubtful; see the notes after them.", "values": {"magnetic_order": "ferromagnetic", "kind_of_order_is_decided_in_this_method": true, "net_moment_μB_per_formula_unit": 6.0, "magnetisation_T": 1.51, "site_moments_μB": {"Co": 1.54, "Fe": 3.12}, "spin_polarisation_at_fermi_level_percent": 100, "whole_band_gap_of_the_insulating_spin_eV": 0.73, "list_of_orders": [{"order": "parallel spins", "energy_meV_per_magnetic_atom": 0}, {"order": "spins opposed in 1/4 of the Co–Fe pairs at 2.47 Å and 1/3 of the Co–Co pairs at 2.85 Å", "energy_meV_per_magnetic_atom": 154}, {"order": "spins opposed in 1/4 of the Co–Fe pairs at 2.47 Å and half of the Co–Co pairs at 2.85 Å", "energy_meV_per_magnetic_atom": 187}]}, "measured": ["The measured magnetic order is ferromagnetic, by SQUID magnetometry, on a polycrystalline film (Vovk et al., Nanomaterials, 2021).", "The measured net moment is 5.74 μB per formula unit (quoted by Uvarov et al., arXiv:1208.2193, 2012).", "A real order can be non-collinear, or repeat over a longer distance than any of the few arrangements that are calculated.", "A measured moment includes the orbital part, which a calculation without spin–orbit coupling leaves out.", "Measured: ordered moment 2.56 μB (for Fe, 5 K, powder neutron diffraction).", "Measured: saturation moment per atom 1.427 μB (polycrystal, 1.8 K, VSM).", "Measured: saturation moment per atom 1.525 μB (polycrystal, magnetometry).", "Measured: saturation moment per atom 1.39 μB (at 4.2 or 5 K).", "Measured: saturation moment per atom 1.385 μB (full-Heusler).", "Measured: saturation moment per atom 1.498 μB (polycrystal, saturation magnetization).", "Measured: saturation moment per atom 1.48 μB (Heusler)."], "structure": {"cell": {"a": 5.703}, "sites": [["Co", "8c", 0.25, 0.25, 0.25], ["Fe", "4a", 0, 0, 0], ["Ge", "4b", 0.5, 0.5, 0.5]], "relaxed_in": "r²SCAN", "starting_structure": "a calculated one from the Materials Project"}, "ground_state": {"method": "r²SCAN", "program": "dft", "energy_above_hull_meV_per_atom": 0}, "notes_on_the_results": {"notes": ["By their coarse meshes of k-points, the list's energies can be several meV off.", "This is the lowest state found from nine collinear starts. The list's distances and energies, per Co or Fe atom, are from rougher runs with fewer k-points, on the structure relaxed from parallel spins. With the two compared states relaxed and with the full k-points, the best other state of short period lies 178 meV per Co or Fe atom higher. An order that turns over less often, as with two layers up and two down, lies closer to parallel spins, at +143 meV per Co or Fe atom with the full k-points, but isn't counted as the best other state. The list leaves out further states, from +274 up.", "It is a half-metal, with its gap in the minority spin."]}}